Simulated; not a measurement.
{"material": "amorphous SiO₂/largely crystalline HfO₂ with an oxide layer of 75% Sn and 25% Nd", "family": "dipole layers between amorphous silica and largely crystalline hafnia", "design": {"dopant": "Sn", "codopant": "Nd", "share": 25}, "added_cations_1e14_per_cm2": {"Nd": 1.81, "Sn": 5.44}, "method": "Learned potentials made this structure. NEP89 quenched the two films, and PET-MAD relaxed them, and then, with every mass set to 25 u, melted the middle of the stack at 5000 K, held it at 3200 K for 4.5 ps, cooled it to 1400 K in 9 ps and then to 100 K, and relaxed it. r²SCAN in our DFT code at 500 eV (PAW, Γ point, dipole correction) then relaxed it for up to 12 steps, towards 0.12 eV/Å. Atoms tagged 0 stayed where the potentials put them, and those tagged 2 moved as one body. The undoped stacks' and crystalline oxides' values were calculated beforehand in our DFT code, with the same PAW files. A threshold shift is the vacuum step of a blank, which is the same stack with a layer of HfO₂, less this stack's. The learned potential is poor for open 4f shells, so it melted La in place of Nd, and only the DFT relaxation tells the two apart. There Nd is trivalent, with its 4f electrons held in the core, so their levels are left out of the gap.", "check_against_measurements": "This method missed its check: for six elements, differences between mean shifts were 0.32 V off, where 0.25 was allowed and predicting no change gives 0.44. That supports a large change's direction, and not its size. The other quantities are unchecked. No measured shift was compared for Nd. No measured shift was compared for Sn.", "limits": "There is no silicon channel, gate metal or fixed charge, and the layer was put at the interface by hand. The potentials have no explicit long-range electrostatics. PET-MAD's energies favour large dipoles more than r²SCAN's do, so it probably exaggerates differences between layers. The slab's free faces can set its gap. The melt's height is fixed by an assumed volume for each oxide, which the added thickness mostly repeats.", "note": "This is one small glass. Its step scatters from glass to glass by 0.6 to 1.2 V, depending on the layer, so only the mean of many is a prediction. A state's shares are as our DFT code divides it among the atoms, and another division would give other shares.", "caution": "Some of these results are doubtful; see the notes after them.", "zero_of_the_shifts": "The blank only adds HfO₂ to HfO₂, which should shift nothing, yet its vacuum step lies 0.26 ± 0.05 V from that of the stack with no layer, for an unknown cause. So the zero of these shifts is unsure by about that much, and those from the blank were mostly more negative than the measured ones. This layer's mean shift is negative from the blank and positive from the stack with no layer, so the calculation doesn't show which way it moves a threshold.", "threshold_shift_of_all_cells_V": {"mean": -0.174, "standard_error": 0.07, "cells": 122, "mean_from_the_stack_with_no_layer": 0.072}, "r2SCAN": {"vacuum_step_hafnia_less_silica_eV": -1.775, "slab_gap_eV": 3.004, "highest_filled_state_shares": {"O": 0.96, "Si": 0.0, "Hf": 0.03, "Sn": 0.01, "Nd": 0.0}, "lowest_empty_state_shares": {"O": 0.56, "Si": 0.01, "Hf": 0.06, "Sn": 0.36, "Nd": 0.01}, "threshold_shift_V": 0.357, "largest_force_left_eV_per_angstrom": 0.094, "dopants": {"Nd": {"effective_coordination_number": 6.57, "oxygen_bond_angstrom": 2.445, "share_of_its_oxygens_on_Si": 0.19, "share_of_its_oxygens_on_Hf": 0.75}, "Sn": {"effective_coordination_number": 5.44, "oxygen_bond_angstrom": 2.058, "share_of_its_oxygens_on_Si": 0.31, "share_of_its_oxygens_on_Hf": 0.65}}, "Si_O_Si_bridges": 43, "oxygens_on_one_Si": 10, "O_O_bonds": 0}, "structure_from_the_learned_potentials": {"cell_angstrom": [10.5, 10.5, 30.0], "elements": "O O O O O O Si O O O O O Si Si O O Si O O Si O O Si Si O O O Si O Si Si O O O O O Si O O O Si O O Si Si Si O Si Si Si Si Si O O Si Si O O O O O Si O O Si O O O O O O O Hf O Hf Hf O Hf Hf Hf O Hf O O O O O O O Hf Hf O Hf Hf O O O O Hf O O O Hf O O O O Hf O O O O O Hf O O O Hf Hf Hf O Hf O O O Hf Hf O O O O O O O O O O Hf Hf O O O Hf O Sn O Sn O Sn O O Nd O O Sn Sn O O O O O O Nd O O Sn O", "tags": "11011101000011110100001111110101011001101010001011111001111110011000000121112121222212212121211121221121211211122111211112222122112212222121112211111111111111111111111", "positions_angstrom": [[9.093, 3.871, 11.231], [2.033, 9.93, 13.487], [5.738, 10.232, 6.603], [6.391, 0.468, 15.999], [2.487, 4.702, 12.484], [4.676, 1.799, 10.85], [6.43, 6.566, 7.831], [0.299, 5.652, 11.592], [1.25, 0.537, 7.716], [0.655, 1.933, 5.596], [3.642, 8.702, 7.041], [6.142, 5.999, 9.353], [5.304, 2.411, 12.251], [5.194, 6.887, 10.336], [10.059, 1.337, 9.39], [5.304, 3.311, 16.169], [0.728, 7.141, 8.232], [2.298, 2.002, 9.663], [9.621, 7.134, 5.685], [8.644, 1.46, 8.57], [10.139, 5.967, 7.989], [3.02, 0.403, 5.923], [4.017, 5.175, 12.794], [1.952, 3.453, 13.379], [7.261, 6.062, 15.247], [0.332, 3.547, 13.267], [8.79, 7.15, 10.746], [9.938, 4.577, 12.391], [0.461, 9.756, 5.49], [8.356, 6.581, 14.191], [0.999, 1.764, 8.752], [4.598, 6.012, 11.541], [2.16, 6.698, 7.58], [0.845, 7.422, 9.817], [6.674, 3.094, 11.793], [4.944, 6.432, 7.117], [1.363, 0.512, 6.099], [7.749, 2.352, 9.571], [9.49, 10.197, 13.824], [7.773, 0.113, 8.344], [3.572, 1.0, 9.949], [8.379, 9.39, 6.174], [5.642, 5.928, 17.201], [7.14, 9.61, 7.231], [4.124, 10.233, 6.98], [3.674, 7.267, 7.752], [8.342, 9.592, 11.473], [10.28, 2.947, 6.58], [10.406, 7.128, 11.1], [7.733, 8.096, 11.556], [1.908, 0.467, 12.242], [8.051, 2.665, 11.13], [4.166, 5.96, 14.183], [0.056, 8.493, 7.636], [9.87, 8.713, 6.184], [5.205, 0.624, 14.915], [2.324, 1.954, 12.824], [0.128, 8.151, 12.297], [4.641, 3.686, 12.953], [5.215, 3.968, 20.472], [2.464, 3.849, 14.9], [9.252, 5.818, 6.633], [8.962, 2.128, 7.118], [6.211, 8.017, 10.963], [9.355, 0.108, 12.267], [9.746, 4.379, 5.989], [3.961, 7.389, 9.347], [6.796, 8.162, 7.894], [7.65, 5.815, 7.038], [4.055, 0.388, 8.474], [0.745, 3.134, 7.896], [2.914, 10.473, 11.043], [5.115, 6.642, 22.98], [8.557, 6.945, 20.897], [5.057, 0.237, 19.144], [8.243, 5.743, 19.236], [5.114, 2.758, 24.453], [6.984, 8.441, 20.266], [3.365, 4.054, 24.083], [2.862, 6.165, 15.724], [1.615, 2.758, 24.455], [6.866, 9.305, 24.081], [10.365, 0.275, 22.695], [6.865, 2.804, 22.499], [8.558, 1.634, 20.93], [5.117, 8.01, 24.451], [5.115, 10.45, 24.505], [3.174, 4.834, 17.375], [3.363, 2.803, 22.498], [10.178, 2.701, 20.386], [3.365, 9.304, 24.081], [9.75, 1.71, 18.528], [6.863, 4.054, 24.083], [10.306, 8.32, 20.398], [0.498, 4.041, 19.002], [1.617, 1.913, 20.714], [3.365, 0.276, 22.691], [6.751, 1.48, 18.741], [8.613, 6.64, 22.981], [10.368, 8.055, 22.494], [1.454, 9.572, 20.607], [5.08, 9.269, 20.662], [10.365, 9.302, 24.082], [8.979, 5.295, 13.477], [3.366, 5.527, 22.694], [8.639, 4.087, 20.404], [8.977, 5.014, 17.255], [1.614, 6.64, 22.978], [4.876, 9.529, 14.594], [3.491, 6.98, 19.101], [0.272, 8.906, 18.481], [8.615, 8.009, 24.452], [8.614, 10.451, 24.51], [9.849, 7.734, 17.221], [1.58, 6.945, 20.784], [8.008, 7.384, 18.03], [10.366, 2.802, 22.501], [6.86, 4.436, 16.534], [1.626, 5.813, 18.912], [6.934, 2.854, 20.27], [2.935, 4.642, 19.917], [5.116, 1.391, 22.98], [3.366, 8.053, 22.496], [1.615, 5.2, 24.506], [5.114, 5.2, 24.507], [4.809, 5.416, 18.989], [1.615, 1.39, 22.982], [8.616, 2.759, 24.456], [6.345, 9.375, 18.46], [5.062, 1.477, 20.817], [8.611, 5.2, 24.509], [6.864, 5.526, 22.693], [3.694, 1.985, 18.489], [6.868, 8.055, 22.495], [1.614, 8.008, 24.45], [6.867, 0.278, 22.693], [1.616, 10.449, 24.508], [3.105, 8.51, 20.386], [10.364, 4.054, 24.085], [10.18, 6.602, 19.076], [6.226, 6.544, 19.923], [8.661, 9.444, 20.334], [8.617, 1.391, 22.984], [10.363, 5.526, 22.695], [10.104, 3.338, 17.261], [1.326, 2.404, 16.822], [0.323, 8.777, 14.161], [8.355, 2.624, 16.422], [2.991, 9.239, 15.185], [1.15, 6.483, 16.982], [5.453, 1.335, 13.475], [6.229, 8.11, 16.419], [8.777, 9.591, 16.779], [1.906, 7.528, 14.514], [3.457, 2.83, 20.4], [3.354, 2.909, 16.548], [8.594, 1.501, 12.086], [3.749, 1.014, 15.665], [3.822, 7.809, 16.364], [1.162, 9.572, 15.989], [7.669, 7.601, 13.13], [0.384, 0.377, 11.719], [1.39, 0.333, 18.188], [9.485, 7.442, 15.073], [6.834, 4.234, 18.603], [7.97, 0.8, 17.264], [3.377, 9.765, 18.728]]}, "structure_after_r2SCAN": {"cell_angstrom": [10.5, 10.5, 30.0], "elements": "O O O O O O Si O O O O O Si Si O O Si O O Si O O Si Si O O O Si O Si Si O O O O O Si O O O Si O O Si Si Si O Si Si Si Si Si O O Si Si O O O O O Si O O Si O O O O O O O Hf O Hf Hf O Hf Hf Hf O Hf O O O O O O O Hf Hf O Hf Hf O O O O Hf O O O Hf O O O O Hf O O O O O Hf O O O Hf Hf Hf O Hf O O O Hf Hf O O O O O O O O O O Hf Hf O O O Hf O Sn O Sn O Sn O O Nd O O Sn Sn O O O O O O Nd O O Sn O", "tags": "11011101000011110100001111110101011001101010001011111001111110011000000121112121222212212121211121221121211211122111211112222122112212222121112211111111111111111111111", "positions_angstrom": [[9.018, 3.864, 11.05], [1.899, 9.774, 13.362], [5.738, 10.232, 6.603], [6.127, 0.127, 15.853], [2.432, 4.524, 12.278], [4.653, 1.732, 10.817], [6.43, 6.566, 7.831], [0.189, 5.67, 11.598], [1.25, 0.537, 7.716], [0.655, 1.933, 5.596], [3.642, 8.702, 7.041], [6.142, 5.999, 9.353], [5.271, 2.332, 12.206], [5.158, 6.848, 10.325], [10.052, 1.36, 9.388], [5.011, 3.001, 15.956], [0.728, 7.141, 8.232], [2.287, 1.99, 9.671], [9.621, 7.134, 5.685], [8.644, 1.46, 8.57], [10.139, 5.967, 7.989], [3.02, 0.403, 5.923], [3.921, 5.048, 12.687], [1.834, 3.318, 13.193], [7.044, 5.912, 15.053], [0.226, 3.433, 13.058], [8.713, 7.178, 10.596], [9.831, 4.509, 12.261], [0.461, 9.756, 5.49], [8.189, 6.396, 14.03], [0.999, 1.764, 8.752], [4.573, 5.915, 11.493], [2.16, 6.698, 7.58], [0.831, 7.408, 9.815], [6.638, 3.052, 11.794], [4.944, 6.432, 7.117], [1.363, 0.512, 6.099], [7.674, 2.316, 9.526], [9.401, 10.159, 13.783], [7.773, 0.113, 8.344], [3.537, 0.955, 9.93], [8.379, 9.39, 6.174], [5.263, 5.642, 16.894], [7.14, 9.61, 7.231], [4.124, 10.233, 6.98], [3.674, 7.267, 7.752], [8.208, 9.592, 11.451], [10.28, 2.947, 6.58], [10.307, 7.121, 11.027], [7.655, 8.078, 11.461], [1.811, 0.333, 12.142], [7.991, 2.637, 11.071], [3.973, 5.828, 14.086], [0.056, 8.493, 7.636], [9.87, 8.713, 6.184], [5.031, 0.364, 14.704], [2.239, 1.81, 12.724], [-0.048, 8.158, 12.217], [4.583, 3.584, 12.926], [4.851, 3.575, 20.147], [2.277, 3.686, 14.728], [9.252, 5.818, 6.633], [8.962, 2.128, 7.118], [6.12, 8.023, 10.925], [9.273, 0.07, 12.221], [9.746, 4.379, 5.989], [3.961, 7.389, 9.347], [6.796, 8.162, 7.894], [7.65, 5.815, 7.038], [4.055, 0.388, 8.474], [0.745, 3.134, 7.896], [2.851, 10.386, 10.958], [4.73, 6.241, 22.694], [8.195, 6.557, 20.626], [4.706, -0.135, 18.872], [7.909, 5.377, 18.974], [4.73, 2.357, 24.167], [6.603, 8.052, 19.996], [2.98, 3.653, 23.797], [2.706, 6.025, 15.636], [1.23, 2.357, 24.169], [6.481, 8.904, 23.795], [9.98, -0.126, 22.409], [6.48, 2.403, 22.213], [8.192, 1.257, 20.637], [4.732, 7.609, 24.165], [4.73, 10.049, 24.219], [2.862, 4.51, 17.192], [2.978, 2.402, 22.212], [9.803, 2.321, 20.103], [2.98, 8.903, 23.795], [9.428, 1.327, 18.228], [6.478, 3.653, 23.797], [9.936, 7.983, 20.135], [0.122, 3.677, 18.723], [1.243, 1.532, 20.394], [2.98, -0.125, 22.405], [6.428, 1.113, 18.483], [8.228, 6.239, 22.695], [9.984, 7.653, 22.208], [1.086, 9.207, 20.366], [4.715, 8.913, 20.407], [9.98, 8.901, 23.796], [8.801, 5.082, 13.369], [2.981, 5.126, 22.408], [8.271, 3.704, 20.122], [8.66, 4.677, 16.971], [1.23, 6.239, 22.693], [4.708, 9.291, 14.305], [3.14, 6.616, 18.874], [-0.15, 8.643, 18.226], [8.23, 7.608, 24.166], [8.23, 10.05, 24.224], [9.504, 7.384, 17.016], [1.2, 6.581, 20.517], [7.643, 7.02, 17.799], [9.981, 2.401, 22.215], [6.529, 4.187, 16.253], [1.274, 5.446, 18.687], [6.577, 2.491, 19.979], [2.555, 4.271, 19.71], [4.731, 0.99, 22.694], [2.981, 7.652, 22.21], [1.23, 4.799, 24.22], [4.73, 4.799, 24.222], [4.459, 5.06, 18.707], [1.23, 0.989, 22.696], [8.231, 2.358, 24.17], [5.973, 8.987, 18.214], [4.677, 1.103, 20.536], [8.226, 4.799, 24.223], [6.479, 5.125, 22.407], [3.333, 1.62, 18.204], [6.484, 7.654, 22.209], [1.23, 7.607, 24.164], [6.482, -0.123, 22.407], [1.231, 10.048, 24.222], [2.744, 8.159, 20.124], [9.979, 3.653, 23.799], [9.833, 6.256, 18.816], [5.862, 6.158, 19.674], [8.27, 9.062, 20.114], [8.232, 0.99, 22.698], [9.978, 5.125, 22.409], [9.796, 2.997, 16.949], [1.029, 2.072, 16.555], [0.158, 8.663, 14.096], [8.056, 2.28, 16.146], [2.843, 9.094, 15.026], [0.906, 6.232, 16.796], [5.403, 1.195, 13.372], [6.01, 7.868, 16.16], [8.381, 9.2, 16.504], [1.733, 7.375, 14.418], [3.087, 2.452, 20.112], [3.052, 2.614, 16.309], [8.58, 1.499, 12.029], [3.542, 0.72, 15.42], [3.643, 7.705, 16.248], [1.026, 9.453, 15.857], [7.582, 7.468, 12.988], [0.291, 0.278, 11.628], [1.075, 0.03, 17.975], [9.346, 7.219, 14.895], [6.487, 3.916, 18.297], [7.723, 0.471, 17.041], [3.006, 9.433, 18.501]]}, "notes_on_the_results": {"known_limit": "Where our DFT code holds a lanthanide's 4f shell in the core, it uses pslibrary's PAW files with an added f projector. That projector was set by agreement with VASP, so a repeat in VASP isn't wholly independent. "}, "run_times": ["melt and quench of 2 cells with the learned potential PET-MAD, 64 runs (167 atoms): 2,183 to 5,127 s each on 4 vCPUs (AMD EPYC, Intel Xeon).", "r²SCAN relaxation in our DFT code, 128 runs (167 atoms): 126 to 1,354 s each on 16 vCPUs (AMD EPYC, Intel Xeon).", "HSE06 single point in our DFT code, 3 runs (167 atoms): 932 to 1,155 s each on 16 vCPUs (Intel Xeon)."]}